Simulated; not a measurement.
{"formula": "Cd2GeSiP4", "space_group": "I-4", "property": "point defect", "of": {"defect": "Ge vacancy"}, "method": {"name": "HSE06 supercell at one k-point, with the atoms held where r²SCAN left them after a search in PBEsol, and corrected for its size", "program": "VASP 6.6.1, with our DFT code for the band gap and the permittivities, and pydefect 0.10.1 for the correction", "known_error": "This sort of defect wasn't checked systematically, but donors' levels deeper than 0.1 eV were 0.3 eV from measured ones on average, and anion vacancies' 0.5 eV."}, "notes": ["Charges from +4 to −4 were calculated, in a supercell of 48 atoms whose images lie 10.5 Å apart. There, at one mean-value k-point, away from Γ, VASP relaxed 55 defect structures with PBEsol, and then, with r²SCAN, the best at each charge that the defect held. A relaxation stops, often at its first step in the second functional, once it is predicted to gain under 4 meV more in the first or 8 meV in the second, and that gain is counted. One that runs out of steps may have up to 50 meV left. The size correction (after Kumagai and Oba) uses a static permittivity of 12.5 to 12.8 by axis.", "At a charge of −2 or above, the vacancy's holes can bond the anions around it in many ways. So further starting structures brought those anions together, or moved one towards the empty site. The most promising new structures, if any, were also relaxed in r²SCAN, and count where it finds them clearly lower. A still lower one isn't ruled out.", "The remaining notes are on the crystal's structure and ground state.", "The gap in r²SCAN is typically 20 to 30% too narrow, by our tests."], "caution": "Some of these results are doubtful; see the notes after them.", "values": {"host_band_gap_eV": 2.08, "stable_charges": null, "transition_levels": [{"charges": "+2/+1", "above_valence_band_eV": null, "below_conduction_band_eV": null}, {"charges": "+1/0", "above_valence_band_eV": 0.7, "below_conduction_band_eV": 1.39}, {"charges": "0/-1", "above_valence_band_eV": 1.73, "below_conduction_band_eV": 0.35}, {"charges": "-1/-4", "above_valence_band_eV": null, "below_conduction_band_eV": null}]}, "structure": {"cell": {"a": 5.728, "c": 10.65}, "sites": [["Cd", "2a", 0, 0, 0], ["Cd", "2c", 0, 0.5, 0.25], ["Ge", "2b", 0, 0, 0.5], ["Si", "2d", 0, 0.5, 0.75], ["P", "8g", 0.2101, 0.2561, 0.628]], "relaxed_in": "r²SCAN", "starting_structure": "a calculated one from the Open Quantum Materials Database"}, "ground_state": {"method": "r²SCAN", "program": "our DFT code", "energy_above_hull_meV_per_atom": 0, "magnetic_order": "none"}, "notes_on_the_results": {"notes": ["VASP then ran HSE06 on seven of the defect's structures and on the perfect cell, with the atoms held. Those are the states that were stable in r²SCAN or might become so, and the hybrid hasn't tested any other charge. The valence-band top is the perfect cell's highest level, moved by r²SCAN's step from its k-point to the true top, and the gap of 2.1 eV is HSE06's by our DFT code.", "The study in r²SCAN has these doubts. The closed shell at a charge of −2 came out unstable beside a stable open one, from whose structure it wasn't started. So a lower form or spin of it may have been missed, and its energy and levels aren't settled. The hybrid ran only on its structures, so a level beside a charge of −2 isn't settled here either.", "A hybrid can put a charge's structures and spins in another order than r²SCAN does, and tends to favour bonds between anions. So any other one that r²SCAN had relaxed was to be repeated too, if by r²SCAN's differences of energy it would come within 0.2 eV of being stable in HSE06, within 0.5 eV at a charge that HSE06 hadn't yet run, or within 0.8 eV where it has more such bonds than r²SCAN's choice. That added one run, at a charge of 0, but that changes none of the stable states. One further state at a charge of +3 was left out, since r²SCAN holds its carriers only loosely. It may be stable all the same.", "As the Fermi level rises through the gap, the defect's charge seems to go from +2 to +1, then 0, then −1, then −4. (+1/0) lies 0.70 eV above the valence-band top and 1.39 eV below the conduction-band bottom. (0/−1) lies 1.73 eV above the valence-band top and 0.35 eV below the conduction-band bottom. (−1/−4) isn't settled, and came out 1.74 eV above the valence-band top and 0.35 eV below the conduction-band bottom. It takes more than one electron at once, but a charge between may be stable, so a negative U isn't shown.", "At a charge of −4, its 4 nearest P (at first 2.34 Å away) move about 0.2 Å inwards. At a charge of −1, with one unpaired electron and 48% of the atoms' spin on two Cd and one Si, one P atom nearby moves 2.3 Å, into the empty site, and then has 3 P at 2.23 to 2.26 Å. At a charge of 0, one P atom nearby moves 2.3 Å, into the empty site, and then has 3 P at 2.24 Å. At a charge of +1, with one unpaired electron and 44% of the atoms' spin on one Si, one P atom nearby moves 2.3 Å, into the empty site, and then has 3 P at 2.24 Å. At a charge of +2, one P atom nearby moves 2.3 Å, into the empty site, and then has 3 P at 2.23 Å.", "At a charge of −1, 0, +1 and +2 it has in effect become P on Ge's site beside a vacancy of P. No barrier to that change was calculated, so a plain vacancy may persist, with other levels. Only the nearest neighbours are listed, so longer bonds may be left out.", "The charge +1 is stable by only 0.01 eV, which is within this method's error, so it may not be stable at all.", "Separate calculations, on this crystal or similar ones, suggest that, at a charge of +1, 0, −1, −2 or −4, the vacancy may have a lower structure than this search found. So the values that this is estimated to change most aren't given, and others may be off by some tenths of an eV. The other values and notes are for the structures that were found, which may persist behind a barrier that wasn't calculated."]}, "run_times": {"this_property": ["Our DFT code, r²SCAN single point (8 atoms, 4×4×4 k-mesh): 10 s on 4 vCPUs (AMD EPYC).", "Our DFT code, HSE06 single point with band energies (8 atoms, 4×4×4 k-mesh, bands at 1 k-point): 28 s on 16 vCPUs (AMD EPYC).", "Our DFT code, r²SCAN single point with band energies (8 atoms, 5×5×5 k-mesh, bands at 4 k-points): 7 s on 4 vCPUs (AMD EPYC).", "Our DFT code, r²SCAN DFPT Γ-point phonons, permittivity and Born charges with their ground state (8 atoms, 5×5×5 k-mesh, further k-points of its own for the field's response): 30 s on 16 vCPUs (AMD EPYC).", "pydefect, finite-size charge corrections, 62 runs: 1 to 3 s each on 4 vCPUs, summing to 2.2 min.", "Its runs, timed or not, include those on the perfect crystal, and the semilocal search for the defect's structures."]}}